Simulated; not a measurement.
{"material": "amorphous Ge₁₃S₄₉Se₂₇Te₁₁", "nominal_atomic_percent": {"Ge": 13.0, "S": 49.0, "Se": 27.0, "Te": 11.0}, "how_its_cells_were_made": "A learned potential (a NEP) cooled 6 melts of about 100 atoms (starting temperature 1200 K) at 0.7 K/ps, under 0.3 GPa, and another, PET-MAD, annealed them. VASP, in r²SCAN+rVV10 without spin, then relaxed each glass's atoms and volume at 0 K. The melts were cooled under a load, which was chosen to bring six trial glasses near their measured densities. So fast a quench leaves more disorder than a real glass has, and the composition may really crystallise or unmix.", "cell": "Number 1 of 6. One cell's values scatter about the glass's.", "atoms_in_the_cell": {"Ge": 13, "S": 49, "Se": 27, "Te": 11}, "structure": {"method": "A learned potential's quench, last relaxed in r²SCAN+rVV10 by our DFT code.", "cubic_cell_side_angstrom": 14.379, "positions_angstrom": {"Ge": [[6.54, 12.9, 13.48], [8.18, 0.14, 6.3], [12.01, 9.62, 10.59], [5.46, 13.29, 7.88], [9.97, 2.54, 8.1], [11.52, 9.61, 7.1], [4.45, 3.02, 1.33], [10.61, 12.25, 4.69], [5.99, 5.38, 2.9], [13.28, 4.88, 14.16], [10.26, 4.19, 10.45], [8.62, 13.36, 1.69], [7.89, 2.74, 1.08]], "S": [[12.32, 7.61, 9.81], [13.91, 13.44, 2.04], [4.45, 5.26, 1.28], [5.6, 8.27, 10.89], [5.8, 12.44, 5.81], [3.58, 0.05, 8.21], [14.06, 2.97, 2.43], [6.87, 10.79, 12.72], [6.55, 14.08, 4.81], [11.87, 10.44, 5.05], [13.03, 2.79, 0.7], [6.4, 7.46, 3.62], [9.75, 13.14, 14.16], [4.17, 8.84, 1.69], [11.31, 0.8, 8.6], [0.54, 0.74, 7.34], [9.46, 8.75, 7.3], [0.52, 12.28, 5.57], [10.39, 0.18, 10.41], [4.64, 13.83, 12.73], [9.36, 11.66, 2.94], [3.44, 10.95, 13.53], [2.54, 12.18, 5.86], [6.04, 2.29, 14.34], [1.62, 8.19, 11.39], [13.78, 10.65, 11.59], [6.15, 7.13, 5.62], [9.44, 3.14, 13.83], [14.14, 13.22, 7.26], [8.02, 4.59, 2.35], [1.97, 3.03, 13.14], [2.86, 9.78, 2.95], [6.26, 5.36, 9.27], [0.29, 8.65, 5.15], [0.39, 14.09, 12.9], [11.73, 14.18, 4.38], [12.76, 14.38, 13.05], [12.57, 3.58, 3.85], [9.66, 6.09, 11.46], [9.55, 7.35, 5.75], [5.07, 4.3, 4.62], [1.07, 5.54, 8.96], [12.07, 14.26, 2.36], [10.91, 4.59, 8.32], [2.19, 11.96, 0.42], [5.61, 11.41, 9.14], [13.78, 3.85, 5.44], [7.23, 0.18, 8.32], [6.46, 12.86, 1.34]], "Se": [[2.4, 2.03, 0.7], [11.4, 11.18, 8.89], [14.22, 7.47, 1.74], [12.26, 10.54, 0.52], [11.73, 6.44, 0.71], [0.95, 5.91, 0.37], [7.99, 5.96, 6.27], [13.38, 2.36, 7.07], [3.23, 10.15, 6.53], [3.13, 3.03, 7.04], [3.12, 11.94, 2.44], [13.77, 9.45, 13.43], [3.09, 8.8, 14.11], [13.6, 11.26, 2.31], [8.36, 14.36, 12.92], [8.86, 1.19, 2.6], [13.37, 4.83, 11.81], [5.75, 4.44, 11.19], [10.33, 9.59, 12.31], [9.45, 12.59, 6.69], [11.98, 2.95, 11.53], [11.85, 13.24, 11.34], [4.98, 2.34, 3.56], [8.43, 2.78, 9.9], [5.78, 0.62, 11.17], [9.12, 2.29, 5.92], [3.75, 11.29, 10.25]], "Te": [[4.6, 7.17, 8.88], [2.22, 9.66, 8.81], [0.87, 6.71, 4.0], [2.61, 5.43, 7.12], [1.66, 1.24, 11.51], [13.49, 7.98, 7.49], [9.48, 5.56, 13.82], [5.19, 6.72, 12.59], [2.4, 6.07, 11.03], [8.49, 10.83, 10.96], [4.29, 2.03, 9.49]]}}, "density": {"method": "The volume that VASP's r²SCAN+rVV10 gave after the learned potential's quench.", "known_error": "It was about 4% under the measured density in 32 chalcogenide glasses and films.", "g_per_cm3": 3.38}, "thermal_conductivity": {"method": "Calculated by the harmonic theory of Allen and Feldman, in r²SCAN+rVV10 without spin, by our plane-wave PAW DFT code. That relaxed the cell's atoms again at its volume, to 0.003 eV/Å, and found its force constants by perturbation theory, at 300 eV and Γ. They were interpolated to 4×4×4 wavevectors. The long-ranged forces of the Born charges are left out in this cell, where the filled and empty levels at that k-point, which may be a defect's, lie within 0.5 eV, and the levels there are smeared by 0.05 eV. A mode's diffusivity sums its couplings to the others by the heat flux, and we gave that sum's delta function a Gaussian's standard deviation of 0.47 meV, which is four spacings of the lower half of the modes. The modes have Bose–Einstein statistics, and the structure is frozen at every temperature. Anharmonicity, the long free paths of sound waves, any electrons' heat and a film's interfaces are left out.", "known_error": "It usually reads low, and it failed its check on changes. For about 35 chalcogenide glasses and films at room temperature, it gave a median of about 0.75 of the measured value, and 0.6 to 1.15 for eight in ten. Most bulk selenides read about 0.7, as did Ge₂Sb₂Te₅, the best-measured film, while one laboratory's films and two Te-rich glasses mostly read high. It followed the changes among bulk Ge–Ga–Se glasses, but among like tellurides it did worse than assuming none. Other temperatures are unchecked, and many such glasses soften or crystallise below 600 K.", "at_300_k_w_per_m_k": 0.141, "along_x_y_and_z_at_300_k_w_per_m_k": [0.126, 0.123, 0.174], "by_temperature_w_per_m_k": {"100 K": 0.128, "150 K": 0.135, "200 K": 0.138, "250 K": 0.14, "300 K": 0.141, "400 K": 0.142, "500 K": 0.143, "600 K": 0.143}}, "run_times": ["r²SCAN+rVV10 relaxation, perturbation theory and Allen–Feldman sums in our DFT code (100 atoms): 628 s on 16 vCPUs (AMD EPYC)."]}